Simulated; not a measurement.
{"formula": "Y2CuSi", "space_group": "P2_1/m", "property": "a calculation that gave no result", "of": {"calculation": "magnetocrystalline anisotropy", "settings": {"functional": "r2SCAN", "self-consistent": false}}, "method": {"name": "magnetocrystalline anisotropy, for the crystal as relaxed in r²SCAN", "program": "dft"}, "notes": ["The remaining notes are on the crystal's structure and ground state.", "r²SCAN can give a metal moments that are too large, or that the real one lacks, and can choose the wrong order."], "structure": {"cell": {"a": 5.871, "b": 4.09, "c": 7.79, "beta": 109.54}, "sites": [["Y", "2e", 0.2041, 0.25, 0.4143], ["Y", "2e", 0.2172, 0.25, 0.9396], ["Cu", "2e", 0.6133, 0.25, 0.7754], ["Si", "2e", 0.6448, 0.25, 0.2894]], "relaxed_in": "r²SCAN", "starting_structure": "a calculated one from the Alexandria database"}, "ground_state": {"method": "r²SCAN", "program": "dft", "energy_above_hull_meV_per_atom": 17, "magnetic_order": "ferromagnetic", "kind_of_order_is_decided_in_this_method": false}, "notes_on_the_results": {"notes": ["The anisotropy is not settled, since the spins' response to spin–orbit coupling could not be solved."]}, "run_times": {"this_calculation": ["r²SCAN single point with force-theorem magnetic anisotropy, stopped by an error (8 atoms, 252 k-points, spin-polarised): 35 s on 16 vCPUs (AMD EPYC)."]}}